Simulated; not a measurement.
{"material": "amorphous Pr₀.₆La₀.₄O₁.₀₉N₀.₂₇ on 4H-SiC", "family": "amorphous insulators on GaN and silicon carbide", "design": {"channel": "4H-SiC", "host": "Pr", "guest": "La", "share": 0.4, "nitrogen": 0.2}, "what": "one periodic stack of amorphous Pr₀.₆La₀.₄O₁.₀₉N₀.₂₇ and 4H-SiC(0001), with two interfaces", "formula": "La15Pr22C120H24N13O48Si120", "method": "Quenched from the melt with the learned potential PET-MAD, and partly relaxed in r²SCAN (our DFT code) with the channel's inner planes held. The barriers use this stack's line-up, HSE06 edges for the channel, and dielectric-dependent PBE0 edges for the vibrating glass. The channel is two mirrored halves, whose backs are capped with hydrogen and face each other across a gap.", "check_against_measurements": {"summary": "Barriers for holes were compared with 18 photoemission values from three groups, mostly of simple oxides on GaN. A change of insulator within one group's values was 0.63 eV off, against 1.03 eV for predicting no change, but among the metal oxides alone it was hardly better than predicting no change. Barriers for electrons failed the same check (1.6 eV off, no better than no change), and oxynitrides, the interface's own dipole and the other properties are unchecked.", "properties": {"barrier for holes": {"bar": "missed, with an error in a change of 0.63 eV, where 0.5 was allowed and predicting no change gives 1.03", "least_change_taken_as_resolved": "0.65 eV"}}, "failed": {"barrier for electrons": "an error in a change of 1.63 eV, against a bar of 0.50 and 1.60 for predicting no change"}}, "known_limit": "Against 12 measured cases on GaN and SiC, ten of this method's conduction edges were within about 0.8 eV, as often high as low. MgO's was about 3 eV too low, and that of an oxide of Al and Ti 1.5 eV too high. So a change in the barrier for electrons between insulators was no better than predicting none. Where our DFT code holds a lanthanide's 4f shell in the core, it uses pslibrary's PAW files with an added f projector. That projector was set by agreement with VASP, so a repeat in VASP isn't wholly independent.", "caveats": ["The learned potential treated Pr as La. DFT has Pr with its 4f shell in the core, so the edges leave out any 4f levels.", "By our own rule, a cell is partly crystallised if its cations' strongest Bragg peak is over half a perfect crystal's. Glassy ones have 0.15 to 0.4 of it, and some lie between.", "The hybrid's gaps of these glasses can miss those of real films by about 2 eV either way. Silica's is 9.9 eV against a measured 8.9 (Afanas'ev and Stesmans, 2000), and MgO's barriers on GaN are 2.3 eV for holes and 0.1 for electrons, against a measured 1.2 and 2.8 (Supardan and colleagues, 2019)."], "quench_ps": 13.8, "partly_crystallised": false, "strongest_bragg_peak_of_the_cations": 0.405, "barriers_ev": {"electrons": -0.739, "holes": 0.917}, "r2scan_gap_at_one_k_point_ev": 1.159, "largest_force_left_ev_angstrom": 0.159, "structure_from_learned_potential": {"lattice_angstrom": [[9.228, 5.328, 0.0], [-9.228, 5.328, 0.0], [0.0, 0.0, 48.852]], "sites_fractional": [["Si", 0.0129, 0.5025, 0.5647], ["Si", 0.1643, 0.841, 0.5628], ["Si", 0.0045, 0.0093, 0.5623], ["Si", 0.1887, 0.3325, 0.5575], ["Si", 0.3425, 0.6654, 0.5603], ["Si", 0.3317, 0.1891, 0.5564], ["Si", 0.4777, 0.4778, 0.5584], ["Si", 0.6684, 0.8353, 0.5636], ["Si", 0.4973, 0.0001, 0.5628], ["Si", 0.6576, 0.3256, 0.5592], ["Si", 0.8285, 0.6618, 0.5637], ["Si", 0.8289, 0.1681, 0.5644], ["C", 0.1733, 0.6739, 0.5502], ["C", 0.3326, 0.0099, 0.5503], ["C", 0.161, 0.1617, 0.5437], ["C", 0.3336, 0.5047, 0.5442], ["C", 0.5033, 0.837, 0.549], ["C", 0.5047, 0.3351, 0.5437], ["C", 0.6578, 0.6588, 0.5514], ["C", 0.8322, 0.0012, 0.5498], ["C", 0.6643, 0.1633, 0.5482], ["C", 0.8357, 0.4965, 0.5508], ["C", 0.9942, 0.8318, 0.5498], ["C", 0.0085, 0.3326, 0.5511], ["Si", 0.1674, 0.6678, 0.5105], ["Si", 0.3332, 0.0018, 0.51], ["Si", 0.1649, 0.1652, 0.5071], ["Si", 0.3333, 0.5011, 0.5073], ["Si", 0.5014, 0.8347, 0.51], ["Si", 0.501, 0.3338, 0.507], ["Si", 0.665, 0.6654, 0.5105], ["Si", 0.8329, 0.0005, 0.5106], ["Si", 0.6663, 0.1652, 0.5097], ["Si", 0.8346, 0.4999, 0.5106], ["Si", 0.9986, 0.8328, 0.5104], ["Si", 0.0015, 0.3328, 0.5106], ["C", 0.1667, 0.5, 0.4966], ["C", 0.3333, 0.8333, 0.4966], ["C", 0.1667, 1.0, 0.4966], ["C", 0.3333, 0.3333, 0.4966], ["C", 0.5, 0.6667, 0.4966], ["C", 0.5, 0.1667, 0.4966], ["C", 0.6667, 0.5, 0.4966], ["C", 0.8333, 0.8333, 0.4966], ["C", 0.6667, 1.0, 0.4966], ["C", 0.8333, 0.3333, 0.4966], ["C", 0.0, 0.6667, 0.4966], ["C", 0.0, 0.1667, 0.4966], ["Si", 0.1667, 0.5, 0.4579], ["Si", 0.3333, 0.8333, 0.4579], ["Si", 0.1667, 1.0, 0.4579], ["Si", 0.3333, 0.3333, 0.4579], ["Si", 0.5, 0.6667, 0.4579], ["Si", 0.5, 0.1667, 0.4579], ["Si", 0.6667, 0.5, 0.4579], ["Si", 0.8333, 0.8333, 0.4579], ["Si", 0.6667, 1.0, 0.4579], ["Si", 0.8333, 0.3333, 0.4579], ["Si", 0.0, 0.6667, 0.4579], ["Si", 0.0, 0.1667, 0.4579], ["C", 0.1667, 0.6667, 0.445], ["C", 0.3333, 0.0, 0.445], ["C", 0.1667, 0.1667, 0.445], ["C", 0.3333, 0.5, 0.445], ["C", 0.5, 0.8333, 0.445], ["C", 0.5, 0.3333, 0.445], ["C", 0.6667, 0.6667, 0.445], ["C", 0.8333, 0.0, 0.445], ["C", 0.6667, 0.1667, 0.445], ["C", 0.8333, 0.5, 0.445], ["C", 0.0, 0.8333, 0.445], ["C", 0.0, 0.3333, 0.445], ["Si", 0.1667, 0.6667, 0.4063], ["Si", 0.3333, 0.0, 0.4063], ["Si", 0.1667, 0.1667, 0.4063], ["Si", 0.3333, 0.5, 0.4063], ["Si", 0.5, 0.8333, 0.4063], ["Si", 0.5, 0.3333, 0.4063], ["Si", 0.6667, 0.6667, 0.4063], ["Si", 0.8333, 0.0, 0.4063], ["Si", 0.6667, 0.1667, 0.4063], ["Si", 0.8333, 0.5, 0.4063], ["Si", 0.0, 0.8333, 0.4063], ["Si", 0.0, 0.3333, 0.4063], ["C", 1.0, 0.5, 0.3936], ["C", 0.1667, 0.8333, 0.3936], ["C", 0.0, 0.0, 0.3936], ["C", 0.1667, 0.3333, 0.3936], ["C", 0.3333, 0.6667, 0.3936], ["C", 0.3333, 0.1667, 0.3936], ["C", 0.5, 0.5, 0.3936], ["C", 0.6667, 0.8333, 0.3936], ["C", 0.5, 1.0, 0.3936], ["C", 0.6667, 0.3333, 0.3936], ["C", 0.8333, 0.6667, 0.3936], ["C", 0.8333, 0.1667, 0.3936], ["Si", 1.0, 0.5, 0.3548], ["Si", 0.1667, 0.8333, 0.3548], ["Si", 0.0, 0.0, 0.3548], ["Si", 0.1667, 0.3333, 0.3548], ["Si", 0.3333, 0.6667, 0.3548], ["Si", 0.3333, 0.1667, 0.3548], ["Si", 0.5, 0.5, 0.3548], ["Si", 0.6667, 0.8333, 0.3548], ["Si", 0.5, 1.0, 0.3548], ["Si", 0.6667, 0.3333, 0.3548], ["Si", 0.8333, 0.6667, 0.3548], ["Si", 0.8333, 0.1667, 0.3548], ["C", 0.1667, 0.6667, 0.3419], ["C", 0.3333, 0.0, 0.3419], ["C", 0.1667, 0.1667, 0.3419], ["C", 0.3333, 0.5, 0.3419], ["C", 0.5, 0.8333, 0.3419], ["C", 0.5, 0.3333, 0.3419], ["C", 0.6667, 0.6667, 0.3419], ["C", 0.8333, 0.0, 0.3419], ["C", 0.6667, 0.1667, 0.3419], ["C", 0.8333, 0.5, 0.3419], ["C", 0.0, 0.8333, 0.3419], ["C", 0.0, 0.3333, 0.3419], ["H", 0.1667, 0.6667, 0.32], ["H", 0.3333, 0.0, 0.32], ["H", 0.1667, 0.1667, 0.32], ["H", 0.3333, 0.5, 0.32], ["H", 0.5, 0.8333, 0.32], ["H", 0.5, 0.3333, 0.32], ["H", 0.6667, 0.6667, 0.32], ["H", 0.8333, 0.0, 0.32], ["H", 0.6667, 0.1667, 0.32], ["H", 0.8333, 0.5, 0.32], ["H", 0.0, 0.8333, 0.32], ["H", 0.0, 0.3333, 0.32], ["Si", 0.9991, 0.5016, 0.9976], ["Si", 0.1714, 0.8389, 0.0003], ["Si", 0.0007, 0.0009, 0.9967], ["Si", 0.1663, 0.3328, 0.9963], ["Si", 0.3317, 0.6752, 0.0001], ["Si", 0.3388, 0.1702, 0.9995], ["Si", 0.4989, 0.5021, 0.9992], ["Si", 0.6639, 0.8343, 0.9995], ["Si", 0.5006, 1.0, 0.0137], ["Si", 0.666, 0.3323, 0.999], ["Si", 0.8325, 0.6681, 0.9962], ["Si", 0.8249, 0.1576, 0.9999], ["C", 0.1644, 0.6686, 0.0129], ["C", 0.3346, 0.0035, 0.0147], ["C", 0.1694, 0.168, 0.0113], ["C", 0.3312, 0.5037, 0.0114], ["C", 0.4999, 0.8325, 0.015], ["C", 0.502, 0.3362, 0.0126], ["C", 0.6665, 0.6682, 0.0118], ["C", 0.8327, 0.9977, 0.0126], ["C", 0.6669, 0.169, 0.0144], ["C", 0.8318, 0.5002, 0.0113], ["C", 0.0009, 0.8343, 0.0113], ["C", 0.9963, 0.33, 0.0107], ["Si", 0.165, 0.6659, 0.0513], ["Si", 0.3316, 0.0006, 0.0533], ["Si", 0.1668, 0.1673, 0.0504], ["Si", 0.3322, 0.4999, 0.0506], ["Si", 0.5001, 0.8313, 0.0533], ["Si", 0.5005, 0.3348, 0.0512], ["Si", 0.6675, 0.667, 0.0507], ["Si", 0.8345, 0.9996, 0.051], ["Si", 0.6687, 0.1691, 0.0531], ["Si", 0.8332, 0.5009, 0.0504], ["Si", 0.9992, 0.8329, 0.0504], ["Si", 1.0, 0.3327, 0.0502], ["C", 0.1667, 0.5, 0.0643], ["C", 0.3333, 0.8333, 0.0643], ["C", 0.1667, 1.0, 0.0643], ["C", 0.3333, 0.3333, 0.0643], ["C", 0.5, 0.6667, 0.0643], ["C", 0.5, 0.1667, 0.0643], ["C", 0.6667, 0.5, 0.0643], ["C", 0.8333, 0.8333, 0.0643], ["C", 0.6667, 1.0, 0.0643], ["C", 0.8333, 0.3333, 0.0643], ["C", 0.0, 0.6667, 0.0643], ["C", 0.0, 0.1667, 0.0643], ["Si", 0.1667, 0.5, 0.1031], ["Si", 0.3333, 0.8333, 0.1031], ["Si", 0.1667, 1.0, 0.1031], ["Si", 0.3333, 0.3333, 0.1031], ["Si", 0.5, 0.6667, 0.1031], ["Si", 0.5, 0.1667, 0.1031], ["Si", 0.6667, 0.5, 0.1031], ["Si", 0.8333, 0.8333, 0.1031], ["Si", 0.6667, 1.0, 0.1031], ["Si", 0.8333, 0.3333, 0.1031], ["Si", 0.0, 0.6667, 0.1031], ["Si", 0.0, 0.1667, 0.1031], ["C", 0.1667, 0.6667, 0.116], ["C", 0.3333, 0.0, 0.116], ["C", 0.1667, 0.1667, 0.116], ["C", 0.3333, 0.5, 0.116], ["C", 0.5, 0.8333, 0.116], ["C", 0.5, 0.3333, 0.116], ["C", 0.6667, 0.6667, 0.116], ["C", 0.8333, 0.0, 0.116], ["C", 0.6667, 0.1667, 0.116], ["C", 0.8333, 0.5, 0.116], ["C", 0.0, 0.8333, 0.116], ["C", 0.0, 0.3333, 0.116], ["Si", 0.1667, 0.6667, 0.1546], ["Si", 0.3333, 0.0, 0.1546], ["Si", 0.1667, 0.1667, 0.1546], ["Si", 0.3333, 0.5, 0.1546], ["Si", 0.5, 0.8333, 0.1546], ["Si", 0.5, 0.3333, 0.1546], ["Si", 0.6667, 0.6667, 0.1546], ["Si", 0.8333, 0.0, 0.1546], ["Si", 0.6667, 0.1667, 0.1546], ["Si", 0.8333, 0.5, 0.1546], ["Si", 0.0, 0.8333, 0.1546], ["Si", 0.0, 0.3333, 0.1546], ["C", 1.0, 0.5, 0.1674], ["C", 0.1667, 0.8333, 0.1674], ["C", 0.0, 0.0, 0.1674], ["C", 0.1667, 0.3333, 0.1674], ["C", 0.3333, 0.6667, 0.1674], ["C", 0.3333, 0.1667, 0.1674], ["C", 0.5, 0.5, 0.1674], ["C", 0.6667, 0.8333, 0.1674], ["C", 0.5, 1.0, 0.1674], ["C", 0.6667, 0.3333, 0.1674], ["C", 0.8333, 0.6667, 0.1674], ["C", 0.8333, 0.1667, 0.1674], ["Si", 1.0, 0.5, 0.2062], ["Si", 0.1667, 0.8333, 0.2062], ["Si", 0.0, 0.0, 0.2062], ["Si", 0.1667, 0.3333, 0.2062], ["Si", 0.3333, 0.6667, 0.2062], ["Si", 0.3333, 0.1667, 0.2062], ["Si", 0.5, 0.5, 0.2062], ["Si", 0.6667, 0.8333, 0.2062], ["Si", 0.5, 1.0, 0.2062], ["Si", 0.6667, 0.3333, 0.2062], ["Si", 0.8333, 0.6667, 0.2062], ["Si", 0.8333, 0.1667, 0.2062], ["C", 0.1667, 0.6667, 0.2191], ["C", 0.3333, 0.0, 0.2191], ["C", 0.1667, 0.1667, 0.2191], ["C", 0.3333, 0.5, 0.2191], ["C", 0.5, 0.8333, 0.2191], ["C", 0.5, 0.3333, 0.2191], ["C", 0.6667, 0.6667, 0.2191], ["C", 0.8333, 0.0, 0.2191], ["C", 0.6667, 0.1667, 0.2191], ["C", 0.8333, 0.5, 0.2191], ["C", 0.0, 0.8333, 0.2191], ["C", 0.0, 0.3333, 0.2191], ["H", 0.1667, 0.6667, 0.241], ["H", 0.3333, 0.0, 0.241], ["H", 0.1667, 0.1667, 0.241], ["H", 0.3333, 0.5, 0.241], ["H", 0.5, 0.8333, 0.241], ["H", 0.5, 0.3333, 0.241], ["H", 0.6667, 0.6667, 0.241], ["H", 0.8333, 0.0, 0.241], ["H", 0.6667, 0.1667, 0.241], ["H", 0.8333, 0.5, 0.241], ["H", 0.0, 0.8333, 0.241], ["H", 0.0, 0.3333, 0.241], ["Pr", 0.3763, 0.1512, 0.6163], ["O", 0.1684, 0.6197, 0.9028], ["O", 0.2712, 0.1202, 0.7106], ["O", 0.5389, 0.5978, 0.9102], ["Pr", 0.4156, 0.4373, 0.8747], ["La", 0.5561, 0.3315, 0.6801], ["O", 0.1951, 0.0684, 0.6526], ["N", 0.4997, 0.5004, 0.7001], ["La", 0.9729, 0.832, 0.8658], ["Pr", 0.8056, 0.4348, 0.6187], ["N", 0.1698, 0.334, 0.9613], ["Pr", 0.9711, 0.504, 0.8733], ["La", 0.5545, 0.6143, 0.6249], ["N", 0.1608, 0.7614, 0.8449], ["O", 0.6745, 0.8376, 0.5976], ["O", 0.6544, 0.3017, 0.9659], ["O", 0.5083, 0.0462, 0.8367], ["O", 0.214, 0.7262, 0.7064], ["Pr", 0.8022, 0.851, 0.9356], ["Pr", 0.9389, 0.2747, 0.7432], ["La", 0.2284, 0.5312, 0.8171], ["Pr", 0.1942, 0.1517, 0.9337], ["O", 0.4941, 0.4965, 0.9657], ["O", 0.9899, 0.3364, 0.8345], ["Pr", 0.868, 0.5699, 0.7673], ["La", 0.6957, 0.7465, 0.7019], ["O", 0.79, 0.4181, 0.6659], ["Pr", 0.484, 0.0187, 0.9543], ["O", 0.6078, 0.3059, 0.5914], ["O", 0.1197, 0.7917, 0.7683], ["O", 0.8842, 0.7293, 0.7231], ["O", 0.8173, 0.6539, 0.5977], ["Pr", 0.5143, 0.4015, 0.8068], ["Pr", 0.2851, 0.9139, 0.809], ["O", 0.2746, 0.3342, 0.8305], ["La", 0.0534, 0.2672, 0.6157], ["O", 0.3725, 0.7748, 0.7918], ["Pr", 0.2326, 0.7067, 0.6203], ["La", 0.2861, 0.9485, 0.6801], ["La", 0.334, 0.5497, 0.938], ["O", 0.1749, 0.4036, 0.6566], ["N", 0.8274, 0.2707, 0.8911], ["La", 0.0496, 0.7066, 0.9378], ["O", 0.8685, 0.4385, 0.7288], ["O", 0.9522, 0.0621, 0.7214], ["O", 0.3664, 0.6397, 0.5927], ["Pr", 0.9704, 0.8785, 0.6288], ["N", 0.1793, 0.4061, 0.7236], ["O", 0.8363, 0.1184, 0.7845], ["O", 0.8799, 0.63, 0.8967], ["O", 0.3957, 0.6327, 0.8515], ["Pr", 0.2393, 0.6561, 0.7508], ["Pr", 0.5755, 0.1919, 0.8792], ["N", 0.9963, 0.0005, 0.962], ["N", 0.0465, 0.0561, 0.5955], ["Pr", 0.6613, 0.0071, 0.63], ["O", 0.0982, 0.7569, 0.6548], ["O", 0.9668, 0.0033, 0.8372], ["O", 0.3475, 0.7175, 0.9676], ["O", 0.4874, 0.0903, 0.6546], ["N", 0.9942, 0.987, 0.899], ["La", 0.9474, 0.3035, 0.9402], ["Pr", 0.097, 0.1827, 0.6827], ["O", 0.456, 0.279, 0.9048], ["O", 0.3622, 0.1569, 0.9667], ["Pr", 0.5877, 0.7664, 0.7798], ["La", 0.6431, 0.4673, 0.9348], ["O", 0.3869, 0.5207, 0.7818], ["O", 0.4806, 0.9883, 0.5965], ["O", 0.9118, 0.0805, 0.6497], ["La", 0.9577, 0.6007, 0.6924], ["La", 0.0891, 0.9656, 0.7417], ["O", 0.5129, 0.3786, 0.6386], ["O", 0.4592, 0.9794, 0.9097], ["O", 0.6929, 0.6258, 0.7869], ["N", 0.0054, 0.5098, 0.9628], ["O", 0.1878, 0.3329, 0.9002], ["Pr", 0.3578, 0.3755, 0.7409], ["O", 0.2218, 0.1467, 0.7745], ["O", 0.6376, 0.8381, 0.967], ["O", 0.1664, 0.8543, 0.5965], ["Pr", 0.3541, 0.7926, 0.8751], ["O", 0.6858, 0.3448, 0.7877], ["N", 0.3352, 0.3345, 0.5825], ["Pr", 0.0681, 0.1696, 0.8057], ["O", 0.7793, 0.1328, 0.9674], ["O", 0.5911, 0.3844, 0.8486], ["La", 0.748, 0.2158, 0.8145], ["N", 0.033, 0.5067, 0.5996], ["O", 0.4644, 0.7433, 0.6505], ["La", 0.3215, 0.5777, 0.6866], ["O", 0.2132, 0.8711, 0.9676], ["N", 0.8271, 0.6669, 0.9611], ["O", 0.519, 0.741, 0.7367], ["O", 0.0461, 0.4709, 0.7761], ["Pr", 0.9872, 0.1766, 0.8748], ["N", 0.8143, 0.1825, 0.5991], ["O", 0.7502, 0.7232, 0.6571]]}, "structure_after_r2scan": {"lattice_angstrom": [[9.228, 5.328, 0.0], [-9.228, 5.328, 0.0], [0.0, 0.0, 48.852]], "sites_fractional": [["Si", 0.0136, 0.5005, 0.5649], ["Si", 0.1646, 0.8399, 0.5632], ["Si", 0.0054, 0.0082, 0.5627], ["Si", 0.1874, 0.3313, 0.5573], ["Si", 0.3431, 0.6629, 0.56], ["Si", 0.331, 0.1882, 0.5563], ["Si", 0.4776, 0.4765, 0.5581], ["Si", 0.6687, 0.8343, 0.5632], ["Si", 0.4967, 0.9973, 0.5627], ["Si", 0.6557, 0.324, 0.5596], ["Si", 0.8291, 0.6607, 0.5639], ["Si", 0.8281, 0.1672, 0.5647], ["C", 0.1736, 0.6725, 0.5505], ["C", 0.3325, 0.0081, 0.5504], ["C", 0.1598, 0.1604, 0.5437], ["C", 0.3331, 0.5024, 0.544], ["C", 0.5033, 0.8351, 0.5488], ["C", 0.5044, 0.3339, 0.5437], ["C", 0.6591, 0.6585, 0.5514], ["C", 0.833, 0.001, 0.5501], ["C", 0.6634, 0.1622, 0.5485], ["C", 0.8351, 0.4951, 0.5512], ["C", 0.9948, 0.831, 0.5501], ["C", 0.007, 0.3309, 0.5511], ["Si", 0.1675, 0.6677, 0.5106], ["Si", 0.3332, 0.0021, 0.51], ["Si", 0.1646, 0.1649, 0.5071], ["Si", 0.3332, 0.5007, 0.5072], ["Si", 0.5014, 0.8345, 0.5099], ["Si", 0.5011, 0.3336, 0.507], ["Si", 0.6647, 0.6647, 0.5105], ["Si", 0.8331, 0.0004, 0.5108], ["Si", 0.6662, 0.1649, 0.5099], ["Si", 0.8345, 0.4994, 0.5108], ["Si", 0.9986, 0.8325, 0.5106], ["Si", 0.0015, 0.3323, 0.5106], ["C", 0.1667, 0.5, 0.4966], ["C", 0.3333, 0.8333, 0.4966], ["C", 0.1667, 1.0, 0.4966], ["C", 0.3333, 0.3333, 0.4966], ["C", 0.5, 0.6667, 0.4966], ["C", 0.5, 0.1667, 0.4966], ["C", 0.6667, 0.5, 0.4966], ["C", 0.8333, 0.8333, 0.4966], ["C", 0.6667, 1.0, 0.4966], ["C", 0.8333, 0.3333, 0.4966], ["C", 0.0, 0.6667, 0.4966], ["C", 0.0, 0.1667, 0.4966], ["Si", 0.1667, 0.5, 0.4579], ["Si", 0.3333, 0.8333, 0.4579], ["Si", 0.1667, 1.0, 0.4579], ["Si", 0.3333, 0.3333, 0.4579], ["Si", 0.5, 0.6667, 0.4579], ["Si", 0.5, 0.1667, 0.4579], ["Si", 0.6667, 0.5, 0.4579], ["Si", 0.8333, 0.8333, 0.4579], ["Si", 0.6667, 1.0, 0.4579], ["Si", 0.8333, 0.3333, 0.4579], ["Si", 0.0, 0.6667, 0.4579], ["Si", 0.0, 0.1667, 0.4579], ["C", 0.1667, 0.6667, 0.445], ["C", 0.3333, 0.0, 0.445], ["C", 0.1667, 0.1667, 0.445], ["C", 0.3333, 0.5, 0.445], ["C", 0.5, 0.8333, 0.445], ["C", 0.5, 0.3333, 0.445], ["C", 0.6667, 0.6667, 0.445], ["C", 0.8333, 0.0, 0.445], ["C", 0.6667, 0.1667, 0.445], ["C", 0.8333, 0.5, 0.445], ["C", 0.0, 0.8333, 0.445], ["C", 0.0, 0.3333, 0.445], ["Si", 0.1667, 0.6667, 0.4063], ["Si", 0.3333, 0.0, 0.4063], ["Si", 0.1667, 0.1667, 0.4063], ["Si", 0.3333, 0.5, 0.4063], ["Si", 0.5, 0.8333, 0.4063], ["Si", 0.5, 0.3333, 0.4063], ["Si", 0.6667, 0.6667, 0.4063], ["Si", 0.8333, 0.0, 0.4063], ["Si", 0.6667, 0.1667, 0.4063], ["Si", 0.8333, 0.5, 0.4063], ["Si", 0.0, 0.8333, 0.4063], ["Si", 0.0, 0.3333, 0.4063], ["C", 1.0, 0.5, 0.3936], ["C", 0.1667, 0.8333, 0.3936], ["C", 0.0, 0.0, 0.3936], ["C", 0.1667, 0.3333, 0.3936], ["C", 0.3333, 0.6667, 0.3936], ["C", 0.3333, 0.1667, 0.3936], ["C", 0.5, 0.5, 0.3936], ["C", 0.6667, 0.8333, 0.3936], ["C", 0.5, 1.0, 0.3936], ["C", 0.6667, 0.3333, 0.3936], ["C", 0.8333, 0.6667, 0.3936], ["C", 0.8333, 0.1667, 0.3936], ["Si", 1.0, 0.5, 0.3548], ["Si", 0.1667, 0.8333, 0.3548], ["Si", 0.0, 0.0, 0.3548], ["Si", 0.1667, 0.3333, 0.3548], ["Si", 0.3333, 0.6667, 0.3548], ["Si", 0.3333, 0.1667, 0.3548], ["Si", 0.5, 0.5, 0.3548], ["Si", 0.6667, 0.8333, 0.3548], ["Si", 0.5, 1.0, 0.3548], ["Si", 0.6667, 0.3333, 0.3548], ["Si", 0.8333, 0.6667, 0.3548], ["Si", 0.8333, 0.1667, 0.3548], ["C", 0.1667, 0.6667, 0.3419], ["C", 0.3333, 0.0, 0.3419], ["C", 0.1667, 0.1667, 0.3419], ["C", 0.3333, 0.5, 0.3419], ["C", 0.5, 0.8333, 0.3419], ["C", 0.5, 0.3333, 0.3419], ["C", 0.6667, 0.6667, 0.3419], ["C", 0.8333, 0.0, 0.3419], ["C", 0.6667, 0.1667, 0.3419], ["C", 0.8333, 0.5, 0.3419], ["C", 0.0, 0.8333, 0.3419], ["C", 0.0, 0.3333, 0.3419], ["H", 0.1667, 0.6667, 0.32], ["H", 0.3333, 0.0, 0.32], ["H", 0.1667, 0.1667, 0.32], ["H", 0.3333, 0.5, 0.32], ["H", 0.5, 0.8333, 0.32], ["H", 0.5, 0.3333, 0.32], ["H", 0.6667, 0.6667, 0.32], ["H", 0.8333, 0.0, 0.32], ["H", 0.6667, 0.1667, 0.32], ["H", 0.8333, 0.5, 0.32], ["H", 0.0, 0.8333, 0.32], ["H", 0.0, 0.3333, 0.32], ["Si", 0.9946, 0.4953, 0.9972], ["Si", 0.1702, 0.8403, 0.0001], ["Si", 0.9997, 0.0049, 0.9974], ["Si", 0.1722, 0.3338, 0.9963], ["Si", 0.328, 0.6723, 0.9994], ["Si", 0.3392, 0.1698, 0.0005], ["Si", 0.5041, 0.5011, 0.9994], ["Si", 0.6622, 0.83, 0.9993], ["Si", 0.4991, 0.9983, 0.0128], ["Si", 0.6644, 0.3318, 0.0001], ["Si", 0.8375, 0.6703, 0.9965], ["Si", 0.8205, 0.1543, 0.0001], ["C", 0.1611, 0.6665, 0.0122], ["C", 0.3339, 0.002, 0.0149], ["C", 0.1701, 0.1684, 0.0118], ["C", 0.3348, 0.5046, 0.011], ["C", 0.4978, 0.8308, 0.0141], ["C", 0.5015, 0.3352, 0.0134], ["C", 0.6691, 0.6676, 0.012], ["C", 0.8294, 0.9958, 0.0127], ["C", 0.6652, 0.1676, 0.0149], ["C", 0.8318, 0.4995, 0.0115], ["C", 0.0017, 0.8374, 0.0115], ["C", 0.9966, 0.3271, 0.0102], ["Si", 0.164, 0.6653, 0.0509], ["Si", 0.3317, 0.0003, 0.0534], ["Si", 0.1671, 0.1675, 0.0506], ["Si", 0.3328, 0.5002, 0.0504], ["Si", 0.4997, 0.831, 0.053], ["Si", 0.5004, 0.3348, 0.0516], ["Si", 0.6683, 0.667, 0.0507], ["Si", 0.8337, 0.9989, 0.051], ["Si", 0.6681, 0.1686, 0.0533], ["Si", 0.8332, 0.5009, 0.0505], ["Si", 0.9994, 0.8334, 0.0504], ["Si", 1.0, 0.3317, 0.05], ["C", 0.1667, 0.5, 0.0643], ["C", 0.3333, 0.8333, 0.0643], ["C", 0.1667, 1.0, 0.0643], ["C", 0.3333, 0.3333, 0.0643], ["C", 0.5, 0.6667, 0.0643], ["C", 0.5, 0.1667, 0.0643], ["C", 0.6667, 0.5, 0.0643], ["C", 0.8333, 0.8333, 0.0643], ["C", 0.6667, 1.0, 0.0643], ["C", 0.8333, 0.3333, 0.0643], ["C", 0.0, 0.6667, 0.0643], ["C", 0.0, 0.1667, 0.0643], ["Si", 0.1667, 0.5, 0.1031], ["Si", 0.3333, 0.8333, 0.1031], ["Si", 0.1667, 1.0, 0.1031], ["Si", 0.3333, 0.3333, 0.1031], ["Si", 0.5, 0.6667, 0.1031], ["Si", 0.5, 0.1667, 0.1031], ["Si", 0.6667, 0.5, 0.1031], ["Si", 0.8333, 0.8333, 0.1031], ["Si", 0.6667, 1.0, 0.1031], ["Si", 0.8333, 0.3333, 0.1031], ["Si", 0.0, 0.6667, 0.1031], ["Si", 0.0, 0.1667, 0.1031], ["C", 0.1667, 0.6667, 0.116], ["C", 0.3333, 0.0, 0.116], ["C", 0.1667, 0.1667, 0.116], ["C", 0.3333, 0.5, 0.116], ["C", 0.5, 0.8333, 0.116], ["C", 0.5, 0.3333, 0.116], ["C", 0.6667, 0.6667, 0.116], ["C", 0.8333, 0.0, 0.116], ["C", 0.6667, 0.1667, 0.116], ["C", 0.8333, 0.5, 0.116], ["C", 0.0, 0.8333, 0.116], ["C", 0.0, 0.3333, 0.116], ["Si", 0.1667, 0.6667, 0.1546], ["Si", 0.3333, 0.0, 0.1546], ["Si", 0.1667, 0.1667, 0.1546], ["Si", 0.3333, 0.5, 0.1546], ["Si", 0.5, 0.8333, 0.1546], ["Si", 0.5, 0.3333, 0.1546], ["Si", 0.6667, 0.6667, 0.1546], ["Si", 0.8333, 0.0, 0.1546], ["Si", 0.6667, 0.1667, 0.1546], ["Si", 0.8333, 0.5, 0.1546], ["Si", 0.0, 0.8333, 0.1546], ["Si", 0.0, 0.3333, 0.1546], ["C", 1.0, 0.5, 0.1674], ["C", 0.1667, 0.8333, 0.1674], ["C", 0.0, 0.0, 0.1674], ["C", 0.1667, 0.3333, 0.1674], ["C", 0.3333, 0.6667, 0.1674], ["C", 0.3333, 0.1667, 0.1674], ["C", 0.5, 0.5, 0.1674], ["C", 0.6667, 0.8333, 0.1674], ["C", 0.5, 1.0, 0.1674], ["C", 0.6667, 0.3333, 0.1674], ["C", 0.8333, 0.6667, 0.1674], ["C", 0.8333, 0.1667, 0.1674], ["Si", 1.0, 0.5, 0.2062], ["Si", 0.1667, 0.8333, 0.2062], ["Si", 0.0, 0.0, 0.2062], ["Si", 0.1667, 0.3333, 0.2062], ["Si", 0.3333, 0.6667, 0.2062], ["Si", 0.3333, 0.1667, 0.2062], ["Si", 0.5, 0.5, 0.2062], ["Si", 0.6667, 0.8333, 0.2062], ["Si", 0.5, 1.0, 0.2062], ["Si", 0.6667, 0.3333, 0.2062], ["Si", 0.8333, 0.6667, 0.2062], ["Si", 0.8333, 0.1667, 0.2062], ["C", 0.1667, 0.6667, 0.2191], ["C", 0.3333, 0.0, 0.2191], ["C", 0.1667, 0.1667, 0.2191], ["C", 0.3333, 0.5, 0.2191], ["C", 0.5, 0.8333, 0.2191], ["C", 0.5, 0.3333, 0.2191], ["C", 0.6667, 0.6667, 0.2191], ["C", 0.8333, 0.0, 0.2191], ["C", 0.6667, 0.1667, 0.2191], ["C", 0.8333, 0.5, 0.2191], ["C", 0.0, 0.8333, 0.2191], ["C", 0.0, 0.3333, 0.2191], ["H", 0.1667, 0.6667, 0.241], ["H", 0.3333, 0.0, 0.241], ["H", 0.1667, 0.1667, 0.241], ["H", 0.3333, 0.5, 0.241], ["H", 0.5, 0.8333, 0.241], ["H", 0.5, 0.3333, 0.241], ["H", 0.6667, 0.6667, 0.241], ["H", 0.8333, 0.0, 0.241], ["H", 0.6667, 0.1667, 0.241], ["H", 0.8333, 0.5, 0.241], ["H", 0.0, 0.8333, 0.241], ["H", 0.0, 0.3333, 0.241], ["Pr", 0.3732, 0.1383, 0.6159], ["O", 0.2069, 0.6138, 0.9042], ["O", 0.2827, 0.0981, 0.7114], ["O", 0.5686, 0.5912, 0.9095], ["Pr", 0.4346, 0.4174, 0.8759], ["La", 0.5604, 0.3123, 0.6786], ["O", 0.1948, 0.0451, 0.6532], ["N", 0.5196, 0.4792, 0.7034], ["La", 0.977, 0.7982, 0.8675], ["Pr", 0.8098, 0.4312, 0.6178], ["N", 0.188, 0.3391, 0.9612], ["Pr", 0.0167, 0.4868, 0.8748], ["La", 0.5512, 0.6061, 0.6229], ["N", 0.1802, 0.7342, 0.8455], ["O", 0.6733, 0.8347, 0.5973], ["O", 0.6512, 0.2992, 0.9671], ["O", 0.5218, 0.02, 0.8394], ["O", 0.2353, 0.7019, 0.7066], ["Pr", 0.8149, 0.8478, 0.9374], ["Pr", 0.9621, 0.2519, 0.7453], ["La", 0.2603, 0.5125, 0.8177], ["Pr", 0.2022, 0.1436, 0.9355], ["O", 0.5132, 0.494, 0.966], ["O", 0.0207, 0.3072, 0.8349], ["Pr", 0.8954, 0.5448, 0.7673], ["La", 0.7162, 0.7229, 0.7032], ["O", 0.7967, 0.4069, 0.6647], ["Pr", 0.501, 0.044, 0.9527], ["O", 0.6061, 0.3054, 0.5919], ["O", 0.1391, 0.7609, 0.769], ["O", 0.9098, 0.7, 0.7231], ["O", 0.8186, 0.6518, 0.5982], ["Pr", 0.5462, 0.3864, 0.8072], ["Pr", 0.3025, 0.888, 0.8091], ["O", 0.3081, 0.3189, 0.8302], ["La", 0.0516, 0.2571, 0.6172], ["O", 0.4006, 0.7546, 0.7923], ["Pr", 0.236, 0.7052, 0.6192], ["La", 0.2916, 0.9238, 0.6795], ["La", 0.3689, 0.5555, 0.9389], ["O", 0.1715, 0.3763, 0.6599], ["N", 0.8475, 0.2449, 0.8901], ["La", 0.0809, 0.6922, 0.9382], ["O", 0.88, 0.4019, 0.7299], ["O", 0.9669, 0.035, 0.7235], ["O", 0.3676, 0.6344, 0.5922], ["Pr", 0.9681, 0.8704, 0.629], ["N", 0.1981, 0.3831, 0.7248], ["O", 0.8664, 0.0944, 0.7862], ["O", 0.908, 0.5956, 0.8975], ["O", 0.4161, 0.6131, 0.8532], ["Pr", 0.2669, 0.634, 0.751], ["Pr", 0.6004, 0.1822, 0.8796], ["N", 0.9947, 0.0209, 0.9629], ["N", 0.0483, 0.0528, 0.596], ["Pr", 0.6596, 0.9966, 0.6292], ["O", 0.0971, 0.7358, 0.6561], ["O", 0.9908, 0.9824, 0.8394], ["O", 0.3324, 0.7052, 0.9665], ["O", 0.4892, 0.0725, 0.653], ["N", 0.0092, 0.9553, 0.9004], ["La", 0.9606, 0.2833, 0.9417], ["Pr", 0.1018, 0.1569, 0.6834], ["O", 0.4828, 0.2656, 0.908], ["O", 0.3643, 0.1574, 0.9679], ["Pr", 0.6099, 0.7418, 0.7786], ["La", 0.6761, 0.4704, 0.9345], ["O", 0.4146, 0.4989, 0.7807], ["O", 0.4782, 0.9819, 0.5964], ["O", 0.915, 0.064, 0.6501], ["La", 0.9775, 0.5635, 0.693], ["La", 0.1053, 0.9377, 0.7428], ["O", 0.4991, 0.3668, 0.6396], ["O", 0.4802, 0.9749, 0.9087], ["O", 0.7249, 0.6074, 0.7871], ["N", 0.9896, 0.487, 0.9622], ["O", 0.2057, 0.311, 0.8996], ["Pr", 0.3716, 0.3429, 0.7408], ["O", 0.2419, 0.1035, 0.7775], ["O", 0.6327, 0.8218, 0.9665], ["O", 0.1681, 0.8556, 0.597], ["Pr", 0.384, 0.7882, 0.8743], ["O", 0.7179, 0.3239, 0.7911], ["N", 0.3343, 0.3307, 0.5821], ["Pr", 0.0957, 0.1464, 0.8076], ["O", 0.7681, 0.1269, 0.9675], ["O", 0.6053, 0.3733, 0.8505], ["La", 0.776, 0.1884, 0.8166], ["N", 0.0364, 0.5027, 0.5998], ["O", 0.4413, 0.7233, 0.6485], ["La", 0.3409, 0.5556, 0.6862], ["O", 0.2099, 0.8769, 0.9674], ["N", 0.8465, 0.6755, 0.9613], ["O", 0.5418, 0.7357, 0.7357], ["O", 0.072, 0.4497, 0.777], ["Pr", 0.005, 0.1488, 0.8758], ["N", 0.8149, 0.1813, 0.5998], ["O", 0.7374, 0.7222, 0.656]]}, "definitions": "The barrier for holes is the channel's valence edge less the insulator's, and that for electrons is the insulator's conduction edge less the channel's. By our own rule, the glass's valence edge passes over one filled level for every 20 anions, which in oxides usually puts it 0.2 to 0.7 eV under the highest, and with nitrogen can put it further. Its conduction edge passes over up to as many empty levels that are spread over fewer than ten atoms.", "run_times": ["r²SCAN and HSE06 on the channel's crystal in our DFT code (8 atoms): 8 s on 16 vCPUs (Intel Xeon).", "melt, quench and vibrations of the glass with PET-MAD, 6 runs (90 atoms): 618 to 2,422 s each on 4 vCPUs (AMD EPYC, Intel Xeon).", "r²SCAN relaxation of the glass in our DFT code, 6 runs (90 atoms): 426 to 1,039 s each on 16 vCPUs (Intel Xeon).", "levels of the glass in our DFT code, once with HSE06 and twice with dielectric-dependent PBE0, 6 runs (90 atoms): 264 to 1,221 s each on 16 vCPUs (AMD EPYC, Intel Xeon).", "melt and quench of the insulator on the channel with PET-MAD, 10 runs (266 atoms): 526 to 1,478 s each on 16 vCPUs (AMD EPYC, Intel Xeon).", "r²SCAN relaxation of the stack in our DFT code, 10 runs (362 atoms): 321 to 857 s each on 16 vCPUs (AMD EPYC, Intel Xeon)."]}